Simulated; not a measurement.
{"formula": "GdVO4", "space_group": "I4_1/amd", "property": "electric field gradients and quadrupole couplings", "method": {"name": "r²SCAN", "program": "dft", "known_error": "In our tests on 74 crystals, none a known magnet or with a U, 83 quadrupole couplings lay typically 10% from the measured ones, but small ones can be far off, and in four salts with nearly degenerate d orbitals Fe's Mössbauer splittings were mostly 1.6 to 3 times too large."}, "notes": ["The gradients are for atoms at rest. Vzz is the tensor's principal value of largest size. A coupling is the size of eQVzz/h, for the isotope's tabulated quadrupole moment Q (Stone, IAEA, INDC(NDS)-0833, 2021).", "Spin–orbit coupling is left out, which can move the gradients at and beside Gd. In our tests it moved some heavy elements' by next to nothing, and Bi's in Bi₂Se₃ by over half.", "The gradient at Gd is less sure than the known error says: in our tests on three metals, Gd's was 0.4 to 1.6 times the measured one.", "The gradients are those of the magnetic state, whose order, uneven filling of the orbitals or slight distortion can give a site a gradient or an asymmetry that the structure's symmetry forbids. Where it makes a site's atoms differ, the largest is given. An NQR line leaves out the hyperfine field of that order, which would split it.", "The remaining notes are on the crystal's structure and ground state.", "In a wide-gap oxide of Ti, V, Nb, Ta, Mo or W, the gap in r²SCAN is typically 0 to 15% below the measured edge of absorption, by our tests.", "r²SCAN can choose the wrong magnetic order, or give one to a crystal that really has none."], "structure": {"origin_choice": 2, "cell": {"a": 7.215, "c": 6.34}, "sites": [["Gd", "4a", 0, 0.75, 0.125], ["V", "4b", 0, 0.25, 0.375], ["O", "16h", 0, 0.0677, 0.2032]], "relaxed_in": "r²SCAN", "starting_structure": "a measured one from the Crystallography Open Database"}, "values": {"sites": {"Gd": {"Vzz_1e21_V_per_m2": 5.99, "asymmetry": 0.0, "isotope": "155Gd", "quadrupole_coupling_size_MHz": 184, "highest_NQR_line_MHz": 92.0}, "V": {"Vzz_1e21_V_per_m2": -4.09, "asymmetry": 0.0, "Vzz_axis": "along c", "isotope": "51V", "quadrupole_coupling_size_MHz": 5.15, "highest_NQR_line_MHz": 1.1}, "O": {"Vzz_1e21_V_per_m2": 1.95, "asymmetry": 0.72, "isotope": "17O", "quadrupole_coupling_size_MHz": 1.21, "highest_NQR_line_MHz": 0.334}}}, "ground_state": {"method": "r²SCAN", "program": "dft", "energy_above_hull_meV_per_atom": 0, "magnetic_order": "antiferromagnetic"}, "notes_on_the_results": {"notes": ["By Löwdin's projections, V's d orbitals hold 3.27 electrons, and dxy + dx²−y² − (dxz + dyz)/2 − dz² is −0.01, with z along the axis of Vzz. These counts move charge from anions to cations, so they compare only between sites with like neighbours, and to about 0.03 electron. A positive imbalance makes Vzz more positive, but uneven p orbitals, which aren't counted, often outweigh it."]}, "run_times": {"this_property": ["r²SCAN single point with electric field gradients (12 atoms, 6×6×6 k-mesh, spin-polarised): 22 s on 4 vCPUs (AMD EPYC).", "r²SCAN single point (12 atoms, 6×6×6 k-mesh, spin-polarised): 26 s on 4 vCPUs (AMD EPYC).", "Together these used 3.2 vCPU-minutes."]}}